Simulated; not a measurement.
{"formula": "Ti2Cu3", "space_group": "Cmcm", "property": "relaxed structure and formation energy", "method": {"name": "r²SCAN", "program": "dft", "known_error": "On alloys and other crystals with few anions or none in our tests, it missed measured formation enthalpies by 0.05 eV per atom and volumes by 1.5% on average. Its competing phases and elements may have used any of our builds. Put on one zero, their energies agreed within 0.13 meV per atom in nine of ten, but about one magnetic run in fifty ended in another state."}, "notes": ["A learned potential took the relaxation's first steps, and DFT finished it. No distortion of lower symmetry was looked for, except any that an order of spins or orbitals brings, so the crystal may be unstable against one.", "The hull is built from a list of measured and predicted phases of these elements, in the same method. Most of those were relaxed by a learned potential and then loosely by DFT, which in a few left the potential's cell as it was.", "In our tests the cohesive energies of 22 transition metals missed by 0.4 eV per atom on average, and a compound carries its elements' errors in proportion.", "The states at the Fermi level are averaged over about 0.1 eV.", "A label such as Cu1 counts that element's sites, in the structure's order.", "The formation energy is relative to ω-Ti (lower in r²SCAN than its usual form) and fcc Cu.", "r²SCAN can give a metal moments that are too large, or that the real one lacks, and can choose the wrong order."], "values": {"formation_energy_eV_per_atom": -0.113, "energy_above_hull_meV_per_atom": 23, "cohesive_energy_eV_per_atom": 4.32, "band_gap_eV": 0.0, "states_at_fermi_level_per_eV_per_atom": 0.47, "unenhanced_sommerfeld_coefficient_mJ_per_K2_per_mol_of_atoms": 1.12, "density_g_per_cm3": 7.01, "volume_Å3_per_atom": 13.57, "magnetic_order": "antiferromagnetic", "kind_of_order_is_decided_in_this_method": true, "net_moment_μB_per_formula_unit": 0.0, "dimensions_of_bonding": 3, "is_polar": false, "nearest_neighbours_Å": {"Cu–Cu": 2.58, "Ti–Cu": 2.59}, "neighbours": {"Ti": "9 Cu at 2.59 to 2.78 Å and 3 Ti (1 at 2.77 and 2 at 2.86 Å) [anticuboctahedron]", "Cu1": "8 Ti (2 at 2.59, 4 at 2.65 and 2 at 2.78 Å) and 4 Cu (2 at 2.73 and 2 at 2.77 Å) [anticuboctahedron]", "Cu2": "7 Cu at 2.58 to 2.77 Å and 5 Ti at 2.59 to 2.77 Å [anticuboctahedron]"}, "lowest_mixture_of_other_formulas": [{"formula": "Ti3Cu4", "space_group": "I4/mmm", "share_of_atoms": 0.7, "formation_energy_eV_per_atom": -0.14, "structure_is_from": "the Materials Project"}, {"formula": "TiCu2", "space_group": "Cmcm", "share_of_atoms": 0.3, "formation_energy_eV_per_atom": -0.129, "structure_is_from": "the Materials Project"}], "energy_above_that_mixture_meV_per_atom": 23}, "measured": ["Measured on Ti2Cu3 (P4/nmm): formation enthalpy -46.8 kJ/mol (calorimetry).", "Measured on Ti2Cu3 (P4/nmm): formation enthalpy -46.8 kJ/mol, or -0.09701 eV/atom (calorimetry).", "Measured on Ti2Cu3 (I4/mmm): volume 13.77 Å³/atom (diffraction)."], "structure": {"cell": {"a": 13.499, "b": 4.602, "c": 4.369}, "sites": [["Ti", "8g", 0.1027, 0.2011, 0.25], ["Cu", "4c", 0, 0.6775, 0.25], ["Cu", "8g", 0.2053, 0.6808, 0.25]], "relaxed_in": "r²SCAN", "before_relaxation": {"source": "a calculated one from the Alexandria database", "space_group": "Cmcm", "cell": {"a": 13.916, "b": 4.557, "c": 4.385}, "sites": [["Ti", "8g", 0.104, 0.2091, 0.25], ["Cu", "4c", 0, 0.6833, 0.25], ["Cu", "8g", 0.2054, 0.6918, 0.25]]}}, "notes_on_the_results": {"notes": ["Another structure of this formula, a measured one (COD 1525232) in space group P4/nmm, lies 22 meV per atom below the crystal. That structure has a formation energy of −0.135 eV per atom and 13.5 Å³ per atom, and is listed with 10 atoms in its primitive cell. On its own mesh of k-points, that structure's gap is zero in r²SCAN."]}, "run_times": {"relaxation_and_ground_state": ["The learned potential PET-MAD, first guess at the structure, which DFT may not use (10 atoms): 12 s on 4 vCPUs (Intel Xeon).", "r²SCAN single point, 6 runs (10 atoms): from 8 s (64 k-points, spin-polarised) to 38 s (336 k-points, spin-polarised, light settings) on 4 vCPUs (Intel Xeon), summing to 2.4 min.", "r²SCAN single point, 13 runs (spin-polarised): from 25 s to 67 s (both of those: 20 atoms, 192 k-points, light settings) on 16 vCPUs (Intel Xeon), summing to 8.8 min.", "r²SCAN relaxation, 3 runs (spin-polarised): from 27 s (10 atoms, 270 k-points, 6 steps) to 62 s (20 atoms, 144 k-points, 7 steps) on 16 vCPUs (Intel Xeon), summing to 2.2 min.", "r²SCAN single point, 3 runs (spin-polarised, light settings): from 32 s (20 atoms, 168 k-points) to 51 s (10 atoms, 336 k-points) on 16 vCPUs (Intel Xeon), summing to 2.2 min.", "r²SCAN single point (10 atoms, 336 k-points, spin-polarised, light settings): 2.5 min on 4 vCPUs (Intel Xeon).", "r²SCAN single point with band energies (20 atoms, 324 k-points, bands at 177 k-points, spin-polarised): 2.1 min on 16 vCPUs (Intel Xeon).", "Together these used 4.4 vCPU-hours."]}}